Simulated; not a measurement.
{"formula": "YAg8Al4", "space_group": "I4/mmm", "property": "plasma frequency and Fermi velocity", "method": {"name": "r²SCAN", "program": "The DFT code and BoltzTraP2 26.3.1", "known_error": "In our tests on 28 metals, its plasma frequencies missed the measured ones by 13% in the median and were mostly too high, most of all in the magnets Fe and FeSn, at 1.7 and 2.6 times the measured."}, "notes": ["BoltzTraP2 interpolated the bands from 574 irreducible k-points. The sums over the Fermi surface are at 300 K, without spin–orbit coupling. The plasma frequency is Drude's, unscreened. All electrons are taken to have one mean free path λ, which isn't calculated. Correlations that make electrons heavier are left out."], "structure": {"cell": {"a": 9.229, "c": 5.357}, "sites": [["Y", "2a", 0, 0, 0], ["Ag", "8i", 0.3432, 0, 0], ["Ag", "8j", 0.2828, 0.5, 0], ["Al", "8f", 0.25, 0.25, 0.25]], "relaxed_in": "r²SCAN", "starting_structure": "a calculated one from the Open Quantum Materials Database"}, "values": {"plasma_frequency_eV": 4.65, "rms_fermi_velocity_1e5_m_per_s": 6.73, "resistivity_times_mean_free_path_1e-16_ohm_m2": 16.3, "lowest_plasma_frequency_eV": 4.56, "highest_plasma_frequency_eV": 4.82, "resistivity_times_mean_free_path_along_best_axis_1e-16_ohm_m2": 15.0, "resistivity_times_mean_free_path_along_worst_axis_1e-16_ohm_m2": 17.0}, "ground_state": {"method": "r²SCAN", "program": "dft", "energy_above_hull_meV_per_atom": 0, "magnetic_order": "none"}, "notes_on_the_results": {"notes": ["The plasma frequency is 4.56 eV in the ab plane and 4.82 along c, with a root mean square of 4.65. On their own k-mesh, these sums have 0.32 states per eV and atom at the Fermi level.", "The resistivity times λ is 17.0 × 10⁻¹⁶ Ω m² in the ab plane and 15.0 along c, with a harmonic mean of 16.3."]}, "run_times": {"this_property": ["r²SCAN single point with band energies (13 atoms, 180 k-points, bands at 42 k-points): 26 s on 4 vCPUs (AMD EPYC).", "r²SCAN single point with band energies, 6 runs (13 atoms, 180 k-points): from 11 s (bands at 94 k-points) to 25 s (bands at 574 k-points) on 16 vCPUs (AMD EPYC), summing to 1.9 min.", "BoltzTraP2, band interpolation and Boltzmann transport, 4 runs (13 atoms, 7 bands): from 7 s (42 irreducible k-points) to 11 s (574 irreducible k-points) on 4 vCPUs (AMD EPYC), summing to 34 s.", "Together these used 35 vCPU-minutes."]}}